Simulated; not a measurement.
{"formula": "PbF2", "space_group": "Fm-3m", "property": "the optical frequencies, with the atoms that move in each", "method": {"name": "lattice dynamics at Γ, starting from the crystal as relaxed in BLYP", "program": "our DFT code", "run_in": "BLYP", "as_run": ["Our DFT code calculated the vibrations at Γ by perturbation theory in BLYP, for the relaxed crystal."], "in_general": "The harmonic frequencies at the zone centre of the primitive cell are calculated in the ground state's own method and magnetic order, for a metal or an insulator. They leave out the longitudinal shift, anharmonicity and the rest of the zone, so they can't show that a crystal is stable. Against 15 or more crystals' measurements, r²SCAN's and HSE06's highest frequency was typically 2 or 3% off, more if soft. Our DFT code gives the force constants, or VASP the forces on displaced atoms, from which our own scripts take them. The scripts impose the crystal's symmetry and the acoustic sum rule, and find the modes."}, "notes": ["Our DFT code calculated the vibrations at Γ by perturbation theory in BLYP, for the relaxed crystal."], "values": {"lowest_optical_vibration_at_Γ_in_cm⁻¹": 88, "highest_vibration_at_Γ_without_the_longitudinal_shift_in_cm⁻¹": 232}, "structure": {"cell": {"a": 6.063}, "sites": [["Pb", "4a", 0, 0, 0], ["F", "8c", 0.25, 0.25, 0.25]], "relaxed_in": "BLYP", "starting_structure": "a measured one from the Crystallography Open Database"}, "notes_on_the_results": {"notes": ["Optical vibrations at Γ in cm⁻¹, each with the element that has the largest share of its kinetic energy: 88 (×3, 85% F), 232 (×3, 100% F). In a polar crystal these are the transverse frequencies.", "Each element's frequency in cm⁻¹, if one of its atoms moved in every primitive cell, all in step, with the other atoms held, as a root mean square over sites and directions: Pb 35 and F 174. The root mean square of all the frequencies at Γ, with the three acoustic ones as zero, is 143 cm⁻¹."]}, "run_times": {"this_calculation": ["Our DFT code, BLYP DFPT Γ-point phonons with their ground state (3 atoms, 6×6×6 k-mesh): 3 s on 4 vCPUs (Intel Xeon)."]}}